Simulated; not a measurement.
{"formula": "Rh2In3", "space_group": "Immm", "property": "plasma frequency and Fermi velocity", "method": {"name": "r²SCAN", "program": "The DFT code and BoltzTraP2 26.3.1", "known_error": "In our tests on 28 metals, its plasma frequencies missed the measured ones by 13% in the median and were mostly too high, most of all in the magnets Fe and FeSn, at 1.7 and 2.6 times the measured."}, "notes": ["BoltzTraP2 interpolated the bands from 911 irreducible k-points. The sums over the Fermi surface are at 300 K, without spin–orbit coupling. The plasma frequency is Drude's, unscreened. All electrons are taken to have one mean free path λ, which isn't calculated. Correlations that make electrons heavier are left out."], "caution": "The crystal's structure or ground state is in some doubt; see the notes after the results.", "structure": {"cell": {"a": 4.212, "b": 5.828, "c": 7.633}, "sites": [["Rh", "4g", 0, 0.2689, 0], ["In", "2b", 0, 0.5, 0.5], ["In", "4i", 0, 0, 0.3054]], "relaxed_in": "r²SCAN", "starting_structure": "a calculated one from the Alexandria database"}, "values": {"plasma_frequency_eV": 5.7, "rms_fermi_velocity_1e5_m_per_s": 7.82, "resistivity_times_mean_free_path_1e-16_ohm_m2": 12.5, "lowest_plasma_frequency_eV": 4.42, "highest_plasma_frequency_eV": 6.55, "resistivity_times_mean_free_path_along_best_axis_1e-16_ohm_m2": 9.15, "resistivity_times_mean_free_path_along_worst_axis_1e-16_ohm_m2": 19.7}, "ground_state": {"method": "r²SCAN", "program": "dft", "energy_above_hull_meV_per_atom": 96, "magnetic_order": "none"}, "notes_on_the_results": {"notes": ["The plasma frequency is 6.55 eV along a, 5.90 along c and 4.42 along b, with a root mean square of 5.70. On their own k-mesh, these sums have 0.38 states per eV and atom at the Fermi level.", "The resistivity times λ is 9.15 × 10⁻¹⁶ Ω m² along a, 12.4 along c and 19.7 along b, with a harmonic mean of 12.5.", "The remaining notes are on the crystal's structure and ground state.", "Another structure of this formula, one from Alexandria in space group P-3m1, lies 77 meV per atom below the crystal."]}, "run_times": {"this_property": ["r²SCAN single point with band energies, 4 runs (5 atoms, 576 k-points): from 19 s (bands at 136 k-points) to 33 s (bands at 320 k-points) on 4 vCPUs (Intel Xeon), summing to 1.8 min.", "r²SCAN single point with band energies (5 atoms, 576 k-points, bands at 911 k-points): 20 s on 16 vCPUs (Intel Xeon).", "BoltzTraP2, band interpolation and Boltzmann transport, 3 runs (5 atoms, 4 bands): from 9 s (356 irreducible k-points) to 11 s (911 irreducible k-points) on 4 vCPUs (AMD EPYC), summing to 30 s.", "Together these used 14 vCPU-minutes."]}}